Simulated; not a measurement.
{"formula": "ZrCoBi", "space_group": "F-43m", "property": "point defect", "of": {"defect": "Bi vacancy"}, "method": {"name": "HSE06 supercell at one k-point, with the atoms held where r²SCAN left them after a search in PBEsol, and corrected for its size", "program": "VASP 6.6.1, with our DFT code for the band gap and the permittivities, and pydefect 0.10.1 for the correction", "known_error": "This sort of defect wasn't checked systematically, but donors' levels deeper than 0.1 eV were 0.3 eV from measured ones on average, and anion vacancies' 0.5 eV."}, "notes": ["Each charge's spin was chosen in PBEsol, at a k-point that splits degenerate levels, so a higher one may be the true one.", "HSE06 may make the gap of a non-magnetic compound of Co far too wide, as it does pyrite's by over 1 eV, so levels may lie nearer one edge or both than is given."], "caution": "Some of these results are doubtful; see the notes after them.", "values": {"host_band_gap_eV": 1.31}, "structure": {"cell": {"a": 6.184}, "sites": [["Zr", "4a", 0, 0, 0], ["Co", "4c", 0.25, 0.25, 0.25], ["Bi", "4b", 0.5, 0.5, 0.5]], "relaxed_in": "r²SCAN", "starting_structure": "a calculated one from the Materials Project"}, "ground_state": {"method": "r²SCAN", "program": "our DFT code", "energy_above_hull_meV_per_atom": 0, "magnetic_order": "none"}, "notes_on_the_results": {"notes": ["Charges from +3 to −3 were calculated, in a supercell of 48 atoms whose images lie 10.7 Å apart. There, at one mean-value k-point, away from Γ, VASP relaxed 18 defect structures with PBEsol, and then, with r²SCAN, the best at each charge that the defect held. A relaxation stops, often at its first step in the second functional, once it is predicted to gain under 4 meV more in the first or 8 meV in the second, and that gain is counted. One that runs out of steps may have up to 50 meV left. The size correction (after Kumagai and Oba) uses a static permittivity of 28.", "VASP then ran HSE06 on four of the defect's structures and on the perfect cell, with the atoms held. Those are the states that were stable in r²SCAN or might become so, and the hybrid hasn't tested any other charge. The valence-band top is the perfect cell's highest level, moved by r²SCAN's step from its k-point to the true top, and the gap of 1.3 eV is HSE06's by our DFT code. These values leave out spin–orbit coupling, which narrows the ground state's gap by 0.03 eV.", "As the Fermi level rises through the gap, the defect's charge seems to go from +1 to −2. (+1/−2) isn't settled: at a charge of 0, the search for a trapped electron found only one that is spread over many atoms, whose depth this method can't give. Whatever that state's energy, the charges +1 and −1 cross 0.88 eV above the valence-band top and 0.44 eV below the conduction-band bottom, so the donor level is at least that deep. The charge of −2 may not be stable at all, since the state at a charge of 0 may lie lower.", "Counting from the valence-band top, the study from r²SCAN's energies, in the same gap, has (+1/−1) unsettled at 0.77 eV; (−1/−2) at 0.78 eV; (−2/−3) at 1.09 eV. Not all of that study's levels are settled.", "At a charge of +1, its 4 nearest Co (at first 2.68 Å away) move about 0.05 Å outwards, and its 6 nearest Zr (at first 3.09 Å away) move by under 0.05 Å on average. At a charge of −2, with three unpaired electrons, its 4 nearest Co (at first 2.68 Å away) move about 0.05 Å outwards, and its 6 nearest Zr (at first 3.09 Å away) move about 0.15 Å inwards.", "At a charge of −2 the host's own atoms have taken moments in the hybrid, which the runs without spin lack. That can make it far too stable, so these levels and energies can't be trusted. This method has missed carriers that trap themselves on low-spin Co in its oxides, so it may miss one on Co here, and a level near a band edge may in truth be deeper.", "These further numbers aren't settled. By HSE06's own states, at +1, −1, −2 and −3, (+1/−2) lies 0.50 eV below the conduction-band bottom.", "The remaining notes are on the crystal's structure and ground state.", "Spin–orbit coupling narrows the gap in r²SCAN little, if at all. In our tests on such compounds of Pb, Bi or Po, that gap was typically 20 to 30% narrower than HSE06's, which may itself be too wide."]}, "run_times": {"this_property": ["Our DFT code, r²SCAN single point (3 atoms, 6×6×6 k-mesh): 4 s on 4 vCPUs (AMD EPYC).", "Our DFT code, HSE06 single point with band energies (3 atoms, 6×6×6 k-mesh, bands at 2 k-points): 18 s on 16 vCPUs (AMD EPYC).", "Our DFT code, r²SCAN single point with band energies (3 atoms, 7×7×7 k-mesh, bands at 4 k-points): 5 s on 4 vCPUs (AMD EPYC).", "Our DFT code, r²SCAN DFPT Γ-point phonons, permittivity and Born charges with their ground state (3 atoms, 6×6×6 k-mesh, further k-points of its own for the field's response): 10 s on 4 vCPUs (AMD EPYC).", "pydefect, finite-size charge corrections, 23 runs: 2 to 3 s each on 4 vCPUs, summing to 52 s.", "Its runs, timed or not, include those on the perfect crystal, and the semilocal search for the defect's structures."]}}